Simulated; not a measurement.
{"formula": "Nb2PdPt", "space_group": "Cmmm", "property": "optical response and colour of a metal", "method": {"name": "r²SCAN", "program": "dft", "known_error": "In our tests on 21 metals, its reflectance near 633 nm missed the measured one by 4 percentage points in the median, but by 19 to 28 in copper, TiN and AuAl₂, and in an earlier test by 38 in VN."}, "notes": ["The spectrum is that of independent particles, without local fields or spin–orbit coupling. The free electrons' damping isn't calculated, but taken as 0.1 eV. The transitions between bands are smeared by 0.1 eV, and their lifetimes, which would smooth peaks and dips, are left out.", "A reflectance is a flat surface's at normal incidence, and the colour is that of its mirror reflection in daylight. They and ε are means over polarisations. The film is free-standing and has that mean ε, and the sunlight is AM1.5G. The sphere is far smaller than the wavelength, and a value for a range is a mean over photon energy.", "The lowest plasmon is taken as the first energy at which ε₁ rises through zero with an ε₂ under 2, or under 5 if that zero is sharp. The strongest peak of energy loss can lie far higher. Over 8 eV ε₁ often grazes zero, so the plasmon can be many eV wide, and another zero could have counted. Its energy hasn't been tested against measurement."], "values": {"unscreened_plasma_energy_of_free_electrons_eV": 6.43, "least_unscreened_plasma_energy_over_polarisations_eV": 6.34, "polarisation_of_plasmon_and_onset": "none, as they are those of the mean ε", "lowest_plasmon_eV": 13.16, "interband_onset_eV": null, "reflectance_percent": {"450 nm": 51, "550 nm": 64, "633 nm": 66, "650 nm": 66}, "permittivity_at_633_nm": {"ε1": -12, "ε2": 29}, "interband_ε2": {"0.5 eV": 39, "0.75 eV": 35, "1 eV": 37, "1.25 eV": 44, "1.5 eV": 42, "2 eV": 27, "3 eV": 16, "5 eV": 13}, "plasmonic_quality_−ε1/ε2_at_633_nm": 0.41, "colour_CIELAB": {"L*": 83, "a*": -1, "b*": 10, "C*": 10}, "sunlight_absorbed_by_an_opaque_piece_percent": 34, "daylight_through_a_10_nm_film_percent": 19, "width_of_hyperbolic_range_eV": 0.0, "absorption_of_a_small_sphere_in_water_um2_per_um3": {"400 to 700 nm": 14, "700 to 1350 nm": 3.8}, "mean_interband_ε2_from_800_to_2500_nm": 39}, "structure": {"cell": {"a": 5.612, "b": 8.203, "c": 2.802}, "sites": [["Nb", "4e", 0.25, 0.25, 0], ["Pd", "2c", 0.5, 0, 0.5], ["Pt", "2d", 0, 0, 0.5]], "relaxed_in": "r²SCAN", "starting_structure": "a calculated one from the Alexandria database"}, "ground_state": {"method": "r²SCAN", "program": "dft", "energy_above_hull_meV_per_atom": 31, "magnetic_order": "none"}, "notes_on_the_results": {"notes": ["The free electrons' plasma energy is 6.43 eV (6.4 along a, 6.3 along b and 6.6 along c). With the transitions between bands, the lowest plasmon lies at 13.16 eV, where the mean ε₁ rises through zero and ε₂, with the free electrons' part, is 1.7.", "Up to 8 eV, the mean ε₂ of the transitions between bands has a local peak of 45 at 1.3 eV. It is already over 1 at 0.3 eV, the lowest energy that is looked at, so no onset is given. A clear window, in which it stays under 1 just above the plasmon, is looked for only where the plasmon lies under 5 eV.", "At 633 nm, by axis, ε is −17 + 31i along a, −2.7 + 19i along b and −15 + 36i along c. Depending on the polarisation, it reflects 71% along a, 56% along b and 71% along c, a contrast of 16 points by the unrounded values.", "The absorption of a small sphere of it in water has no strong, clear peak between 0.5 and 5 eV, but rises to 41 μm² per μm³ by 5 eV. The sphere's plasmon needs ε₁ near −3.5 and a small ε₂.", "From 2.57 eV to 5.10 eV, ε₁ is negative for one polarisation and positive for another, and that is the widest of several such stretches. But to count as hyperbolic it has to be larger in size than ε₂ in both, and no such range is 0.05 eV wide. Within that stretch it comes nearest at 3.56 eV, where ε is −5.3 + 16i along a, 4.0 + 11i along b and −5.4 + 15i along c."]}, "run_times": {"this_property": ["r²SCAN single point with independent-particle optics (4 atoms, 960 k-points, 480-point k-mesh for the optics, 73 bands, k·p interpolation between the k-points): 53 s on 4 vCPUs (AMD EPYC)."]}}